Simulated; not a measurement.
{"material": "monolayer MoS₂ on Fe(110)", "family": "contacts to monolayer semiconductors", "design": {"channel": "MoS2", "contact": "Fe", "face": null}, "system": "monolayer MoS₂ on Fe(110)", "channel": "MoS₂", "contact": "Fe", "contact_structure": "bcc", "contact_face": "(110)", "method": "One unstrained sheet on a slab of the contact, relaxed in r²SCAN+rVV10 by our DFT code, with 0.1 eV of Gaussian smearing, from a structure that the learned potential PET-MAD had chosen and relaxed. The free sheet's HSE06 band edges, with spin–orbit shifts from r²SCAN in VASP, are placed by the electrostatic potential at the sheet's innermost atoms. The values are the cells' weighted mean.", "check_against_measurements": {"summary": "Against published spectra of 18 monolayers on clean conductors (such as those of Bruix et al.), hole barriers were 0.20 eV off (root mean square, and 0.64 at worst), and the change from one channel to another 0.13 eV off, while three monolayer transistors' electron barriers (Xing et al. and Liu et al.) were 0.16 to 0.63 eV under the calculated ones. The change from one contact to another is much less sure: in those spectra it was 0.23 eV off, no better than predicting no change (0.20), and in devices, mostly of thicker flakes that were calculated as one sheet, it was 0.34 eV off against 0.42, a gain that rests on one laboratory's series, with only 5 of 14 large calculated changes measured at half their size or more. One more measured contact gave no result, as its relaxation didn't settle. A later comparison, with one spectrum each of MoSSe, WSSe, PtTe₂, phosphorene, arsenene and PbI₂ (such as that of Sakano et al.), was worse: their hole barriers were 0.38 eV off (0.73 for phosphorene), and a change of channel 0.41 eV, against 0.73 for predicting none. Beyond those, only the dichalcogenides of Mo and W, PtSe₂, InSe and GaSe were compared. The other properties, the metallic compounds and most of the other contacts weren't.", "properties": {"electron barrier": {"bar": "missed, with an error of 0.23 eV in a change of contact in spectra, against 0.20 for predicting no change, though it met the bar in devices and, over all the spectra, for a change of channel", "least_change_taken_as_resolved": "0.45 eV"}, "hole barrier": {"bar": "missed, with an error of 0.23 eV in a change of contact in spectra, against 0.20 for predicting no change, though it met the bar in devices and, over all the spectra, for a change of channel", "least_change_taken_as_resolved": "0.45 eV"}}, "failed": {"a barrier's change between two contacts, against spectra": "an error in a change of 0.23 eV, against a bar of 0.40 and 0.20 for predicting no change, though it beat that against devices"}}, "limits": "This is an ideal, clean and static contact to an undoped sheet, unlike a metal that is evaporated straight onto one. The free sheet's edges are moved rigidly, which leaves out the contact's screening of the gap and the mixing of their states. Barriers read from transistors can be far lower. Only pure Fe, Co and Ni have spin, and no charge density wave is looked for. The sheet can shift one thin slab's work function by up to about 0.3 eV.", "caution": "Some of these results are doubtful; see the notes after them.", "definitions": "The electron barrier is the sheet's conduction edge less the Fermi level, and the hole barrier the Fermi level less its valence edge. The spacing is between the two facing planes of atoms. The work of separation parts the two without letting either relax.", "free_sheet": {"structure": "2H", "lattice_A": [3.172, 3.172], "ionisation_energy_eV": 6.305, "electron_affinity_eV": 4.228}, "values": {"electron_barrier_eV": 0.751, "hole_barrier_eV": 1.327, "work_function_of_slab_underside_eV": 4.972, "vacuum_level_change_on_adding_sheet_eV": -0.059, "rigid_work_of_separation_J_per_m2": 1.623, "spacing_between_outer_planes_A": 2.126}, "cells": [{"contact_thickness": "5 planes", "contact_strains": [0.0332, -0.0257], "area_A2": 52.29, "weight": 0.5, "values": {"electron_barrier_eV": 0.741, "hole_barrier_eV": 1.337, "work_function_of_slab_underside_eV": 4.971, "vacuum_level_change_on_adding_sheet_eV": -0.066, "rigid_work_of_separation_J_per_m2": 1.615, "spacing_between_outer_planes_A": 2.131}, "largest_force_eV_per_A": 0.026, "structure_from_learned_potential": {"cell_A": [[-6.345, 0.0, 0.0], [1.586, -8.242, 0.0], [0.0, 0.0, 26.545]], "symbols": ["Mo", "S", "S", "Mo", "S", "S", "Mo", "S", "S", "Mo", "S", "S", "Mo", "S", "S", "Mo", "S", "S", "Fe", "Fe", "Fe", "Fe", "Fe", "Fe", "Fe", "Fe", "Fe", "Fe", "Fe", "Fe", "Fe", "Fe", "Fe", "Fe", "Fe", "Fe", "Fe", "Fe", "Fe", "Fe", "Fe", "Fe", "Fe", "Fe", "Fe", "Fe", "Fe", "Fe", "Fe", "Fe", "Fe", "Fe", "Fe", "Fe", "Fe", "Fe", "Fe", "Fe", "Fe", "Fe", "Fe", "Fe", "Fe"], "positions_A": [[-6.865, -10.481, 17.943], [-6.847, -8.638, 19.465], [-6.834, -8.628, 16.194], [-8.412, -7.713, 17.926], [-8.454, -5.913, 19.52], [-8.478, -5.837, 16.332], [-3.663, -10.483, 17.999], [-3.66, -8.603, 19.488], [-3.635, -8.685, 16.376], [-5.275, -7.726, 17.916], [-5.291, -5.928, 19.523], [-5.302, -5.862, 16.4], [-6.872, -4.97, 17.995], [-6.876, -3.129, 19.539], [-6.827, -3.139, 16.429], [-3.706, -4.977, 17.987], [-3.663, -3.152, 19.545], [-3.719, -3.184, 16.393], [-0.611, -0.127, 14.285], [-4.711, -0.941, 14.292], [-2.41, -1.751, 14.307], [-0.139, -2.949, 14.31], [-4.09, -3.608, 14.268], [-1.84, -4.896, 14.306], [0.544, -5.629, 14.274], [-3.569, -6.574, 14.241], [-1.287, -7.457, 14.286], [1.322, -6.868, 12.51], [-2.732, -7.784, 12.51], [-2.027, -0.458, 12.51], [0.264, -1.374, 12.51], [-3.789, -2.289, 12.51], [-1.498, -3.205, 12.51], [0.793, -4.121, 12.51], [-3.26, -5.037, 12.51], [-0.969, -5.952, 12.51], [1.057, -5.495, 10.6], [-2.996, -6.41, 10.6], [-0.705, -7.326, 10.6], [0.0, 0.0, 10.6], [-4.053, -0.916, 10.6], [-1.762, -1.832, 10.6], [0.529, -2.747, 10.6], [-3.525, -3.663, 10.6], [-1.234, -4.579, 10.6], [0.793, -4.121, 8.742], [-3.26, -5.037, 8.742], [-0.969, -5.952, 8.742], [1.322, -6.868, 8.742], [-2.732, -7.784, 8.742], [-2.027, -0.458, 8.742], [0.264, -1.374, 8.742], [-3.789, -2.289, 8.742], [-1.498, -3.205, 8.742], [0.529, -2.747, 7.0], [-3.525, -3.663, 7.0], [-1.234, -4.579, 7.0], [1.057, -5.495, 7.0], [-2.996, -6.41, 7.0], [-0.705, -7.326, 7.0], [0.0, 0.0, 7.0], [-4.053, -0.916, 7.0], [-1.762, -1.832, 7.0]]}, "structure_after_dft": {"cell_A": [[-6.345, 0.0, 0.0], [1.586, -8.242, 0.0], [0.0, 0.0, 26.545]], "symbols": ["Mo", "S", "S", "Mo", "S", "S", "Mo", "S", "S", "Mo", "S", "S", "Mo", "S", "S", "Mo", "S", "S", "Fe", "Fe", "Fe", "Fe", "Fe", "Fe", "Fe", "Fe", "Fe", "Fe", "Fe", "Fe", "Fe", "Fe", "Fe", "Fe", "Fe", "Fe", "Fe", "Fe", "Fe", "Fe", "Fe", "Fe", "Fe", "Fe", "Fe", "Fe", "Fe", "Fe", "Fe", "Fe", "Fe", "Fe", "Fe", "Fe", "Fe", "Fe", "Fe", "Fe", "Fe", "Fe", "Fe", "Fe", "Fe"], "positions_A": [[-6.859, -10.825, 18.293], [-6.831, -8.978, 19.812], [-6.849, -8.997, 16.642], [-8.437, -8.074, 18.283], [-8.436, -6.261, 19.855], [-8.471, -6.242, 16.69], [-3.672, -10.834, 18.279], [-3.681, -8.987, 19.813], [-3.636, -9.006, 16.655], [-5.248, -8.068, 18.247], [-5.286, -6.26, 19.836], [-5.269, -6.188, 16.677], [-6.867, -5.331, 18.294], [-6.851, -3.496, 19.834], [-6.871, -3.499, 16.668], [-3.682, -5.325, 18.328], [-3.682, -3.483, 19.861], [-3.666, -3.533, 16.722], [0.023, -0.008, 14.6], [-4.09, -0.91, 14.519], [-1.81, -1.82, 14.568], [0.498, -2.786, 14.587], [-3.546, -3.655, 14.491], [-1.225, -4.572, 14.56], [1.097, -5.539, 14.52], [-2.939, -6.376, 14.528], [-0.691, -7.319, 14.527], [1.322, -6.868, 12.528], [-2.732, -7.784, 12.528], [-2.027, -0.458, 12.528], [0.264, -1.374, 12.528], [-3.789, -2.289, 12.528], [-1.498, -3.205, 12.528], [0.793, -4.121, 12.528], [-3.26, -5.037, 12.528], [-0.969, -5.952, 12.528], [1.057, -5.495, 10.5], [-2.996, -6.41, 10.5], [-0.705, -7.326, 10.5], [0.0, 0.0, 10.5], [-4.053, -0.916, 10.5], [-1.762, -1.832, 10.5], [0.529, -2.747, 10.5], [-3.525, -3.663, 10.5], [-1.234, -4.579, 10.5], [0.793, -4.121, 8.474], [-3.26, -5.037, 8.474], [-0.969, -5.952, 8.474], [1.322, -6.868, 8.474], [-2.732, -7.784, 8.474], [-2.027, -0.458, 8.474], [0.264, -1.374, 8.474], [-3.789, -2.289, 8.474], [-1.498, -3.205, 8.474], [0.529, -2.747, 6.477], [-3.525, -3.663, 6.477], [-1.234, -4.579, 6.477], [1.057, -5.495, 6.477], [-2.996, -6.41, 6.477], [-0.705, -7.326, 6.477], [0.0, 0.0, 6.477], [-4.053, -0.916, 6.477], [-1.762, -1.832, 6.477]]}}, {"contact_thickness": "6 planes", "contact_strains": [0.0332, -0.0257], "area_A2": 52.29, "weight": 0.5, "values": {"electron_barrier_eV": 0.761, "hole_barrier_eV": 1.317, "work_function_of_slab_underside_eV": 4.974, "vacuum_level_change_on_adding_sheet_eV": -0.052, "rigid_work_of_separation_J_per_m2": 1.631, "spacing_between_outer_planes_A": 2.121}, "largest_force_eV_per_A": 0.039, "structure_from_learned_potential": {"cell_A": [[-6.345, 0.0, 0.0], [1.586, -8.242, 0.0], [0.0, 0.0, 28.397]], "symbols": ["Mo", "S", "S", "Mo", "S", "S", "Mo", "S", "S", "Mo", "S", "S", "Mo", "S", "S", "Mo", "S", "S", "Fe", "Fe", "Fe", "Fe", "Fe", "Fe", "Fe", "Fe", "Fe", "Fe", "Fe", "Fe", "Fe", "Fe", "Fe", "Fe", "Fe", "Fe", "Fe", "Fe", "Fe", "Fe", "Fe", "Fe", "Fe", "Fe", "Fe", "Fe", "Fe", "Fe", "Fe", "Fe", "Fe", "Fe", "Fe", "Fe", "Fe", "Fe", "Fe", "Fe", "Fe", "Fe", "Fe", "Fe", "Fe", "Fe", "Fe", "Fe", "Fe", "Fe", "Fe", "Fe", "Fe", "Fe"], "positions_A": [[-6.876, -10.485, 19.795], [-6.856, -8.643, 21.316], [-6.843, -8.633, 18.045], [-8.421, -7.717, 19.776], [-8.462, -5.918, 21.371], [-8.487, -5.841, 18.182], [-3.673, -10.488, 19.85], [-3.669, -8.607, 21.339], [-3.644, -8.69, 18.227], [-5.284, -7.731, 19.768], [-5.3, -5.933, 21.374], [-5.312, -5.866, 18.252], [-6.882, -4.973, 19.846], [-6.886, -3.133, 21.391], [-6.837, -3.144, 18.28], [-3.716, -4.981, 19.838], [-3.672, -3.157, 21.397], [-3.729, -3.188, 18.244], [-0.62, -0.13, 16.138], [-4.72, -0.942, 16.144], [-2.42, -1.752, 16.159], [-0.148, -2.955, 16.162], [-4.1, -3.607, 16.12], [-1.848, -4.901, 16.158], [0.535, -5.633, 16.126], [-3.578, -6.578, 16.092], [-1.296, -7.459, 16.139], [1.322, -6.868, 14.357], [-2.732, -7.784, 14.357], [-2.027, -0.458, 14.357], [0.264, -1.374, 14.357], [-3.789, -2.289, 14.357], [-1.498, -3.205, 14.357], [0.793, -4.121, 14.357], [-3.26, -5.037, 14.357], [-0.969, -5.952, 14.357], [1.057, -5.495, 12.459], [-2.996, -6.41, 12.459], [-0.705, -7.326, 12.459], [0.0, 0.0, 12.459], [-4.053, -0.916, 12.459], [-1.762, -1.832, 12.459], [0.529, -2.747, 12.459], [-3.525, -3.663, 12.459], [-1.234, -4.579, 12.459], [0.793, -4.121, 10.605], [-3.26, -5.037, 10.605], [-0.969, -5.952, 10.605], [1.322, -6.868, 10.605], [-2.732, -7.784, 10.605], [-2.027, -0.458, 10.605], [0.264, -1.374, 10.605], [-3.789, -2.289, 10.605], [-1.498, -3.205, 10.605], [0.529, -2.747, 8.745], [-3.525, -3.663, 8.745], [-1.234, -4.579, 8.745], [1.057, -5.495, 8.745], [-2.996, -6.41, 8.745], [-0.705, -7.326, 8.745], [0.0, 0.0, 8.745], [-4.053, -0.916, 8.745], [-1.762, -1.832, 8.745], [0.264, -1.374, 7.0], [-3.789, -2.289, 7.0], [-1.498, -3.205, 7.0], [0.793, -4.121, 7.0], [-3.26, -5.037, 7.0], [-0.969, -5.952, 7.0], [1.322, -6.868, 7.0], [-2.732, -7.784, 7.0], [-2.027, -0.458, 7.0]]}, "structure_after_dft": {"cell_A": [[-6.345, 0.0, 0.0], [1.586, -8.242, 0.0], [0.0, 0.0, 28.397]], "symbols": ["Mo", "S", "S", "Mo", "S", "S", "Mo", "S", "S", "Mo", "S", "S", "Mo", "S", "S", "Mo", "S", "S", "Fe", "Fe", "Fe", "Fe", "Fe", "Fe", "Fe", "Fe", "Fe", "Fe", "Fe", "Fe", "Fe", "Fe", "Fe", "Fe", "Fe", "Fe", "Fe", "Fe", "Fe", "Fe", "Fe", "Fe", "Fe", "Fe", "Fe", "Fe", "Fe", "Fe", "Fe", "Fe", "Fe", "Fe", "Fe", "Fe", "Fe", "Fe", "Fe", "Fe", "Fe", "Fe", "Fe", "Fe", "Fe", "Fe", "Fe", "Fe", "Fe", "Fe", "Fe", "Fe", "Fe", "Fe"], "positions_A": [[-6.794, -10.533, 20.19], [-6.783, -8.702, 21.728], [-6.792, -8.675, 18.523], [-8.381, -7.793, 20.203], [-8.378, -5.982, 21.776], [-8.433, -5.955, 18.603], [-3.622, -10.543, 20.206], [-3.621, -8.702, 21.744], [-3.592, -8.72, 18.589], [-5.196, -7.778, 20.185], [-5.238, -5.97, 21.775], [-5.206, -5.92, 18.631], [-6.809, -5.049, 20.213], [-6.804, -3.207, 21.747], [-6.799, -3.217, 18.588], [-3.633, -5.044, 20.264], [-3.615, -3.187, 21.774], [-3.62, -3.26, 18.642], [0.026, 0.003, 16.5], [-4.083, -0.888, 16.439], [-1.8, -1.825, 16.529], [0.486, -2.775, 16.489], [-3.556, -3.621, 16.432], [-1.23, -4.59, 16.511], [1.09, -5.529, 16.436], [-2.956, -6.366, 16.47], [-0.684, -7.316, 16.472], [1.322, -6.868, 14.46], [-2.732, -7.784, 14.46], [-2.027, -0.458, 14.46], [0.264, -1.374, 14.46], [-3.789, -2.289, 14.46], [-1.498, -3.205, 14.46], [0.793, -4.121, 14.46], [-3.26, -5.037, 14.46], [-0.969, -5.952, 14.46], [1.057, -5.495, 12.432], [-2.996, -6.41, 12.432], [-0.705, -7.326, 12.432], [0.0, 0.0, 12.432], [-4.053, -0.916, 12.432], [-1.762, -1.832, 12.432], [0.529, -2.747, 12.432], [-3.525, -3.663, 12.432], [-1.234, -4.579, 12.432], [0.793, -4.121, 10.405], [-3.26, -5.037, 10.405], [-0.969, -5.952, 10.405], [1.322, -6.868, 10.405], [-2.732, -7.784, 10.405], [-2.027, -0.458, 10.405], [0.264, -1.374, 10.405], [-3.789, -2.289, 10.405], [-1.498, -3.205, 10.405], [0.529, -2.747, 8.381], [-3.525, -3.663, 8.381], [-1.234, -4.579, 8.381], [1.057, -5.495, 8.381], [-2.996, -6.41, 8.381], [-0.705, -7.326, 8.381], [0.0, 0.0, 8.381], [-4.053, -0.916, 8.381], [-1.762, -1.832, 8.381], [0.264, -1.374, 6.384], [-3.789, -2.289, 6.384], [-1.498, -3.205, 6.384], [0.793, -4.121, 6.384], [-3.26, -5.037, 6.384], [-0.969, -5.952, 6.384], [1.322, -6.868, 6.384], [-2.732, -7.784, 6.384], [-2.027, -0.458, 6.384]]}}], "notes_on_the_results": {"notes": ["the sheet is chemically bound, by over 1 J/m², so mixed states may lie in its gap, and the barriers only say where the free sheet's edges would lie"]}, "run_times": ["starting structure from the learned potential PET-MAD, 2 runs (63 to 72 atoms): 36 to 42 s each on 16 vCPUs (Intel Xeon).", "r²SCAN+rVV10 relaxation in our DFT code, 2 runs (63 to 72 atoms): 1,215 to 1,700 s each on 60 vCPUs (AMD EPYC).", "r²SCAN+rVV10 single point in our DFT code, 2 runs (63 to 72 atoms): 780 to 1,635 s each on 60 vCPUs (AMD EPYC).", "r²SCAN+rVV10 single points on the whole and its two parts in our DFT code, 2 runs (63 to 72 atoms): 389 to 479 s each on 60 vCPUs (AMD EPYC)."]}